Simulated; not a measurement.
{"material": "amorphous SiO₂/largely crystalline HfO₂ with an oxide layer of 75% V and 25% Sr", "family": "dipole layers between amorphous silica and largely crystalline hafnia", "design": {"dopant": "V", "codopant": "Sr", "share": 25}, "added_cations_1e14_per_cm2": {"Sr": 1.81, "V": 5.44}, "method": "Learned potentials made this structure. NEP89 quenched the two films, and PET-MAD relaxed them, and then, with every mass set to 25 u, melted the middle of the stack at 5000 K, held it at 3200 K for 4.5 ps, cooled it to 1400 K in 9 ps and then to 100 K, and relaxed it. r²SCAN at 500 eV (PAW, Γ point, dipole correction) then relaxed it for up to 12 steps, towards 0.12 eV/Å. Atoms tagged 0 stayed where the potentials put them, and those tagged 2 moved as one body. The undoped stacks' and crystalline oxides' values were calculated beforehand in the DFT code, with the same PAW files. A threshold shift is the vacuum step of a blank, which is the same stack with a layer of HfO₂, less this stack's.", "check_against_measurements": "This method missed its check: for six elements, differences between mean shifts were 0.32 V off, where 0.25 was allowed and predicting no change gives 0.44. That supports a large change's direction, and not its size. The other quantities are unchecked. Measured with Sr alone, in other stacks: the most negative of five caps of unknown dose (Kirsch et al., Applied Physics Letters, 2008), whose shifts were 0.25 to 0.6 V in size (Sivasubramani et al., VLSI Symposium 2007). No measured shift was compared for V.", "limits": "There is no silicon channel, gate metal or fixed charge, and the layer was put at the interface by hand. The potentials have no explicit long-range electrostatics. PET-MAD's energies favour large dipoles more than r²SCAN's do, so it probably exaggerates differences between layers. The slab's free faces can set its gap. The melt's height is fixed by an assumed volume for each oxide, which the added thickness mostly repeats.", "note": "This is one small glass. Its step scatters from glass to glass by 0.6 to 1.2 V, depending on the layer, so only the mean of many is a prediction. A state's shares are as the DFT code divides it among the atoms, and another division would give other shares.", "zero_of_the_shifts": "The blank only adds HfO₂ to HfO₂, which should shift nothing, yet its vacuum step lies 0.26 ± 0.05 V from that of the stack with no layer, for an unknown cause. So the zero of these shifts is unsure by about that much, and those from the blank were mostly more negative than the measured ones.", "threshold_shift_of_all_cells_V": {"mean": -0.378, "standard_error": 0.071, "cells": 126, "mean_from_the_stack_with_no_layer": -0.111}, "r2SCAN": {"vacuum_step_hafnia_less_silica_eV": -2.167, "slab_gap_eV": 0.776, "highest_filled_state_shares": {"Si": 0.04, "O": 0.95, "Hf": 0.0, "V": 0.0, "Sr": 0.01}, "lowest_empty_state_shares": {"Si": 0.0, "O": 0.22, "Hf": 0.02, "V": 0.76, "Sr": 0.0}, "threshold_shift_V": 0.315, "largest_force_left_eV_per_angstrom": 0.102, "dopants": {"Sr": {"effective_coordination_number": 5.85, "oxygen_bond_angstrom": 2.56, "share_of_its_oxygens_on_Si": 0.5, "share_of_its_oxygens_on_Hf": 0.29}, "V": {"effective_coordination_number": 3.85, "oxygen_bond_angstrom": 1.736, "share_of_its_oxygens_on_Si": 0.13, "share_of_its_oxygens_on_Hf": 0.48}}, "Si_O_Si_bridges": 45, "oxygens_on_one_Si": 6, "O_O_bonds": 0}, "structure_from_the_learned_potentials": {"cell_angstrom": [10.5, 10.5, 30.0], "elements": "Si Si Si O O O O O Si O O O O O O O O O Si O Si O O O Si O O O O O Si O Si O O Si Si O Si Si Si O O O Si O O O Si O O Si O Si Si O O O O O O O O Si O O O Si Si O Si Si Hf O O Hf Hf O Hf O O O O O O Hf O Hf O Hf Hf O O Hf Hf O O O O Hf O O Hf O O O O Hf Hf Hf O Hf O O O O O Hf O O O O O Hf O Hf Hf O Hf O O O Hf O Hf O O O O O Hf O O O O O O O V O O O O O Sr V O V O V O V O O V O O Sr O", "tags": "1010001100100101101101001010101101011000111101100110110100011001010110001221222122211212222212121222111211211122111121211121212211112222212111211111111111111111111111111", "positions_angstrom": [[4.765, 7.766, 11.566], [5.356, 6.507, 6.03], [5.585, 1.585, 9.403], [4.18, 5.397, 5.869], [1.628, 4.806, 5.797], [1.114, 8.47, 7.964], [4.607, 2.321, 10.428], [4.563, 3.85, 12.594], [8.049, 5.33, 6.242], [6.78, 2.412, 8.695], [0.501, 1.171, 13.248], [6.089, 2.103, 6.178], [2.906, 4.525, 8.093], [3.433, 4.672, 10.518], [0.042, 10.028, 6.165], [0.337, 5.019, 12.207], [5.269, 9.015, 12.444], [6.75, 5.894, 5.437], [2.773, 5.578, 9.315], [7.298, 8.52, 14.348], [1.043, 8.726, 6.372], [5.388, 7.852, 10.049], [2.514, 9.02, 5.813], [9.442, 9.755, 8.498], [0.095, 1.862, 9.648], [4.476, 9.098, 7.716], [3.157, 7.829, 11.368], [7.927, 3.803, 6.75], [2.218, 10.029, 12.362], [8.487, 1.21, 6.947], [0.252, 4.791, 10.6], [0.978, 0.903, 10.587], [0.017, 8.71, 9.122], [8.255, 3.489, 18.906], [3.513, 2.834, 6.156], [1.602, 1.017, 12.067], [7.825, 1.451, 11.117], [0.571, 7.324, 5.711], [4.574, 1.642, 6.529], [4.758, 7.742, 8.55], [3.728, 3.283, 11.329], [9.042, 1.682, 10.018], [6.569, 0.612, 10.328], [2.588, 2.318, 12.022], [0.358, 5.767, 6.15], [0.663, 3.333, 10.041], [1.008, 7.548, 12.793], [5.62, 6.753, 7.613], [9.351, 6.058, 8.676], [1.322, 5.866, 9.983], [9.278, 5.038, 9.933], [4.083, 9.208, 6.135], [5.092, 6.418, 12.419], [1.194, 5.957, 13.25], [9.804, 0.37, 7.369], [9.54, 7.468, 9.396], [4.896, 7.964, 5.411], [0.142, 5.61, 7.771], [4.504, 1.344, 8.134], [7.258, 2.764, 11.748], [4.67, 9.336, 15.377], [0.369, 1.413, 8.074], [4.37, 0.25, 5.712], [4.348, 5.306, 13.356], [9.456, 5.36, 5.415], [2.704, 6.888, 17.267], [3.315, 7.041, 8.716], [1.787, 8.576, 11.755], [9.434, 1.073, 13.669], [8.207, 6.273, 7.562], [3.06, 4.377, 6.47], [7.349, 2.369, 7.159], [4.531, 5.216, 16.645], [9.908, 5.26, 24.533], [6.411, 8.066, 24.588], [8.319, 0.049, 20.411], [1.161, 9.218, 24.157], [9.91, 0.009, 24.534], [8.158, 3.967, 24.162], [1.161, 4.618, 18.702], [1.16, 7.748, 22.767], [1.158, 5.223, 22.575], [2.908, 5.26, 24.529], [8.055, 2.141, 16.445], [0.866, 1.47, 18.828], [2.91, 1.384, 23.059], [5.735, 3.793, 17.351], [8.162, 9.216, 24.162], [6.406, 2.817, 24.589], [6.409, 1.38, 23.064], [1.159, 3.968, 24.157], [8.157, 2.496, 22.775], [6.414, 6.349, 20.896], [2.91, 6.634, 23.059], [8.178, 4.979, 20.42], [4.668, 10.473, 22.576], [9.846, 1.269, 20.976], [2.91, 8.07, 24.584], [4.665, 5.224, 22.577], [4.66, 3.967, 24.159], [10.084, 4.059, 20.582], [3.002, 6.217, 20.83], [1.152, 0.273, 20.357], [8.16, 7.747, 22.773], [2.838, 4.402, 16.424], [10.113, 9.466, 19.936], [8.159, 5.22, 22.579], [3.178, 7.67, 19.135], [9.627, 7.753, 18.893], [1.138, 5.442, 16.718], [4.662, 7.748, 22.771], [9.907, 1.381, 23.061], [4.394, 3.307, 19.594], [8.138, 0.862, 18.544], [2.738, 5.511, 13.277], [5.041, 8.54, 19.916], [8.159, 10.471, 22.579], [6.206, 2.682, 18.889], [6.409, 5.258, 24.536], [3.588, 9.222, 17.568], [4.73, 6.135, 18.784], [6.269, 7.786, 17.62], [1.158, 10.473, 22.575], [10.258, 3.078, 18.803], [9.913, 8.069, 24.585], [4.509, 10.499, 20.434], [4.663, 9.218, 24.159], [1.157, 2.496, 22.768], [1.008, 5.579, 20.464], [9.065, 9.277, 17.313], [6.425, 0.925, 20.849], [9.759, 6.572, 20.864], [6.411, 6.631, 23.062], [4.66, 2.498, 22.769], [9.909, 6.632, 23.06], [6.41, 0.008, 24.538], [2.911, 0.01, 24.527], [6.529, 3.83, 20.62], [2.908, 2.82, 24.583], [4.004, 6.905, 15.17], [4.799, 4.969, 20.484], [2.956, 1.206, 20.976], [9.91, 2.819, 24.586], [2.69, 9.414, 20.068], [6.299, 0.503, 13.991], [10.266, 6.87, 17.205], [7.995, 4.629, 15.453], [8.587, 0.58, 12.363], [4.764, 10.475, 16.96], [9.103, 2.642, 14.078], [7.693, 8.72, 19.734], [4.097, 1.219, 16.276], [6.678, 10.332, 16.605], [8.022, 6.362, 18.926], [9.748, 8.13, 15.101], [8.949, 3.368, 15.69], [1.848, 8.587, 15.263], [3.255, 8.182, 15.941], [5.165, 0.733, 18.599], [5.96, 9.414, 14.03], [0.592, 5.848, 14.751], [6.472, 7.536, 19.19], [5.135, 4.874, 14.716], [9.191, 0.191, 15.049], [8.268, 0.214, 16.846], [1.155, 7.296, 19.379], [10.348, 3.734, 16.759], [6.428, 2.917, 13.884], [0.816, 8.862, 10.507]]}, "structure_after_r2SCAN": {"cell_angstrom": [10.5, 10.5, 30.0], "elements": "Si Si Si O O O O O Si O O O O O O O O O Si O Si O O O Si O O O O O Si O Si O O Si Si O Si Si Si O O O Si O O O Si O O Si O Si Si O O O O O O O O Si O O O Si Si O Si Si Hf O O Hf Hf O Hf O O O O O O Hf O Hf O Hf Hf O O Hf Hf O O O O Hf O O Hf O O O O Hf Hf Hf O Hf O O O O O Hf O O O O O Hf O Hf Hf O Hf O O O Hf O Hf O O O O O Hf O O O O O O O V O O O O O Sr V O V O V O V O O V O O Sr O", "tags": "1010001100100101101101001010101101011000111101100110110100011001010110001221222122211212222212121222111211211122111121211121212211112222212111211111111111111111111111111", "positions_angstrom": [[4.767, 7.909, 11.5], [5.356, 6.507, 6.03], [5.575, 1.62, 9.404], [4.18, 5.397, 5.869], [1.628, 4.806, 5.797], [1.114, 8.47, 7.964], [4.605, 2.406, 10.398], [4.538, 3.976, 12.592], [8.049, 5.33, 6.242], [6.78, 2.412, 8.695], [0.597, 1.311, 13.275], [6.089, 2.103, 6.178], [2.906, 4.525, 8.093], [3.447, 4.754, 10.517], [0.042, 10.028, 6.165], [0.357, 5.118, 12.188], [5.248, 9.171, 12.368], [6.75, 5.894, 5.437], [2.766, 5.597, 9.292], [7.261, 8.998, 14.329], [1.043, 8.726, 6.372], [5.424, 7.942, 10.009], [2.514, 9.02, 5.813], [9.442, 9.755, 8.498], [0.087, 1.933, 9.619], [4.476, 9.098, 7.716], [3.163, 7.96, 11.297], [7.927, 3.803, 6.75], [2.263, 10.148, 12.31], [8.487, 1.21, 6.947], [0.261, 4.845, 10.586], [0.927, 1.002, 10.619], [0.017, 8.71, 9.122], [8.166, 4.25, 18.764], [3.513, 2.834, 6.156], [1.639, 1.13, 12.047], [7.819, 1.665, 11.064], [0.571, 7.324, 5.711], [4.574, 1.642, 6.529], [4.758, 7.742, 8.55], [3.75, 3.368, 11.31], [9.022, 1.817, 9.936], [6.569, 0.725, 10.394], [2.616, 2.42, 12.002], [0.358, 5.767, 6.15], [0.688, 3.397, 10.012], [0.979, 7.71, 12.704], [5.62, 6.753, 7.613], [9.351, 6.058, 8.676], [1.326, 5.916, 9.964], [9.275, 5.054, 9.942], [4.083, 9.208, 6.135], [5.088, 6.543, 12.3], [1.157, 6.141, 13.188], [9.804, 0.37, 7.369], [9.557, 7.463, 9.412], [4.896, 7.964, 5.411], [0.142, 5.61, 7.771], [4.504, 1.344, 8.134], [7.262, 3.009, 11.643], [4.61, 9.984, 15.177], [0.369, 1.413, 8.074], [4.37, 0.25, 5.712], [4.306, 5.474, 13.236], [9.456, 5.36, 5.415], [2.589, 7.609, 17.096], [3.315, 7.041, 8.716], [1.806, 8.712, 11.694], [9.523, 1.508, 13.562], [8.207, 6.273, 7.562], [3.06, 4.377, 6.47], [7.349, 2.369, 7.159], [4.534, 5.844, 16.489], [9.824, 6.131, 24.278], [6.328, 8.938, 24.334], [8.247, 0.855, 20.162], [1.078, 10.089, 23.903], [9.826, 0.88, 24.28], [8.075, 4.838, 23.908], [1.094, 5.296, 18.601], [1.076, 8.619, 22.512], [1.074, 6.094, 22.32], [2.825, 6.131, 24.274], [8.114, 2.819, 16.115], [0.819, 2.192, 18.557], [2.826, 2.255, 22.804], [5.814, 4.488, 17.173], [8.078, 10.088, 23.907], [6.323, 3.688, 24.335], [6.325, 2.252, 22.809], [1.075, 4.839, 23.902], [8.073, 3.367, 22.521], [6.331, 7.195, 20.67], [2.827, 7.505, 22.804], [8.08, 5.81, 20.19], [4.584, 11.344, 22.322], [9.77, 2.168, 20.669], [2.827, 8.941, 24.33], [4.581, 6.095, 22.322], [4.576, 4.838, 23.905], [9.963, 4.915, 20.438], [2.927, 7.044, 20.577], [1.084, 1.06, 20.103], [8.077, 8.618, 22.518], [2.814, 5.07, 16.383], [10.012, 10.269, 19.747], [8.075, 6.091, 22.324], [3.093, 8.477, 18.891], [9.546, 8.536, 18.664], [1.098, 6.051, 16.639], [4.578, 8.619, 22.516], [9.824, 2.252, 22.807], [4.319, 4.138, 19.364], [8.1, 1.655, 18.298], [2.716, 5.747, 13.27], [4.938, 9.356, 19.694], [8.075, 11.342, 22.325], [6.146, 3.434, 18.769], [6.325, 6.129, 24.281], [3.484, 9.957, 17.303], [4.726, 6.955, 18.53], [6.185, 8.709, 17.403], [1.074, 11.344, 22.32], [10.14, 3.759, 18.753], [9.829, 8.94, 24.33], [4.412, 11.311, 20.179], [4.58, 10.089, 23.905], [1.074, 3.368, 22.513], [0.916, 6.399, 20.241], [8.943, 9.955, 17.156], [6.339, 1.789, 20.572], [9.655, 7.412, 20.615], [6.327, 7.502, 22.808], [4.576, 3.369, 22.515], [9.825, 7.503, 22.806], [6.326, 0.879, 24.283], [2.827, 0.881, 24.273], [6.432, 4.672, 20.443], [2.824, 3.691, 24.328], [4.127, 7.489, 15.122], [4.724, 5.808, 20.243], [2.868, 2.029, 20.727], [9.826, 3.69, 24.332], [2.606, 10.234, 19.793], [6.266, 0.893, 13.62], [10.215, 7.538, 17.034], [8.13, 5.223, 15.019], [8.674, 0.914, 12.319], [4.7, 11.2, 16.695], [9.35, 3.115, 13.864], [7.574, 9.547, 19.561], [4.077, 1.92, 15.933], [6.586, 11.148, 16.359], [7.91, 7.187, 18.672], [9.674, 8.625, 14.901], [9.098, 4.007, 15.4], [1.854, 9.062, 14.966], [3.241, 8.781, 15.75], [5.039, 1.5, 18.337], [5.92, 9.828, 13.864], [0.499, 6.122, 14.668], [6.376, 8.37, 18.954], [5.077, 5.233, 14.626], [9.129, 0.733, 14.959], [8.208, 0.916, 16.627], [1.073, 8.111, 19.167], [10.278, 4.369, 16.706], [6.537, 3.305, 13.814], [0.81, 8.987, 10.476]]}, "run_times": ["melt and quench of 2 cells with the learned potential PET-MAD, 64 runs (169 atoms): 2,301 to 7,429 s each on 4 vCPUs (AMD EPYC, Intel Xeon).", "r²SCAN relaxation, 128 runs (169 atoms): 111 to 795 s each on 16 vCPUs (AMD EPYC, Intel Xeon).", "HSE06 single point, 4 runs (169 atoms): 723 to 1,147 s each on 16 vCPUs (AMD EPYC, Intel Xeon)."]}